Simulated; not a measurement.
{"formula": "Sr3Cu2Cd2As4", "space_group": "P-3m1", "property": "effective masses", "method": {"name": "r²SCAN without spin–orbit coupling or phonons, as the bare bands' conductivity masses, averaged over each edge's carriers at 300 K", "program": "The DFT code and BoltzTraP2 26.3.1", "known_error": "In our tests against HSE06 with spin–orbit coupling, r²SCAN's mean masses were 8% off for the electrons of 12 semiconductors and 13% off for the holes of nine, which were mostly too light."}, "notes": ["A carrier's mass is the harmonic mean over directions.", "The distance to the next band is the least at one k-point, among the states within 0.1 eV of the edge.", "Spin–orbit coupling splits a degenerate valence top, and can make the holes' density-of-states mass lighter."], "values": {"electron_mass_mₑ": 0.35, "electron_masses_by_direction_mₑ": {"in the ab plane": 0.31, "along c": 0.46}, "electron_density_of_states_mass_mₑ": 0.33, "effective_density_of_conduction_states_at_300_K_per_cm3": 4.8e+18, "conduction_bottom_at": "Γ", "distance_to_the_next_conduction_band_eV": 0.19, "hole_mass_mₑ": 0.28, "hole_masses_by_direction_mₑ": {"in the ab plane": 0.19, "along c": 3.5}, "hole_density_of_states_mass_mₑ": 0.63, "effective_density_of_valence_states_at_300_K_per_cm3": 1.3e+19, "valence_top_at": "Γ", "distance_to_the_next_valence_band_eV": 0.0}, "structure": {"cell": {"a": 4.347, "c": 16.021}, "sites": [["Sr", "1a", 0, 0, 0], ["Sr", "2c", 0, 0, 0.2631], ["Cu", "2d", "1/3", "2/3", 0.1326], ["Cd", "2d", "1/3", "2/3", 0.5609], ["As", "2d", "1/3", "2/3", 0.3819], ["As", "2d", "1/3", "2/3", 0.8684]], "relaxed_in": "r²SCAN", "starting_structure": "a calculated one, made by putting other elements into a structure from the Materials Project or the Crystallography Open Database and relaxing it with the learned potential PET-OMat"}, "ground_state": {"method": "r²SCAN", "program": "dft", "energy_above_hull_meV_per_atom": 13, "magnetic_order": "none"}, "notes_on_the_results": {"notes": ["Two bands meet at the valence top, to within 5 meV.", "The remaining notes are on the crystal's structure and ground state.", "At its size, the gap in r²SCAN is typically 20 to 40% too narrow, by our tests, and can be under half the real one."]}, "run_times": {"this_property": ["r²SCAN single point with band energies (11 atoms, 98 k-points, bands at 27 k-points): 27 s on 4 vCPUs (Intel Xeon).", "r²SCAN single point with band energies, 5 runs (11 atoms, 98 k-points): from 18 s (bands at 251 k-points) to 46 s (bands at 320 k-points) on 16 vCPUs (Intel Xeon), summing to 2.2 min.", "BoltzTraP2, band interpolation and Boltzmann transport (11 atoms, 6 bands, 488 irreducible k-points): 12 s on 4 vCPUs (AMD EPYC).", "Together these used 38 vCPU-minutes."]}}